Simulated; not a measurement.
{"formula": "Ce2Ni5Zn2", "space_group": "R-3m", "property": "orbital make-up of the electronic states", "method": {"name": "r²SCAN, with Löwdin's projections of the states", "program": "our DFT code", "known_error": "In our tests on 61 crystals, our DFT code and VASP agreed within 0.05 eV on a centre and 1 point on a share nine times in ten, but another choice of orbitals often changes a share by 10 to 60% of itself, and typically moves a centre by 0.1 eV, or by 0.3 for an early metal's d and 0.7 for a metal's p."}, "notes": ["Our DFT code projects the states on free atoms' orbitals, made orthogonal by Löwdin's method, and our own script averages over energy, so counts and shares are approximate.", "A shell's centre is the mean energy of the middle 80% of its filled states, over all its element's atoms, and its marks are the means around their 10% and 90% points. Its count includes its share of the bonds, so a formally empty shell has one too.", "In our tests against measurement (in arXiv:1505.05245 and arXiv:2007.11150), r²SCAN put the d states of Zn and Cd 1.6 to 3.2 eV too high.", "Energies are from the Fermi level, and states are counted down to −12 eV, or −17 for Ce 5d and Zn 3d. A shell may have gaps between its marks, so its centre is a mean and needn't be a level. Weight in a distant band can pull a mark far out, and the centre too.", "Densities of states are of both spins, and are converged to about 5%, except beside narrow peaks and in dips. Those at the Fermi level are averaged over about 0.1 eV, so beside a steep edge they take in its tail.", "The rest of the states lies in shells that aren't named, such as most elements' outer s, or in no orbital, as between the atoms. Most metals' empty p shells aren't projected on, so their neighbours' counts and shares take in part of that weight.", "The d shell of Ce is wide enough to take in part of the neighbours' states, so its weight in the filled states and at the Fermi level can be too high.", "These states are calculated without spin–orbit coupling, which would split Ce 4f.", "The remaining notes are on the crystal's structure and ground state.", "r²SCAN leaves the 4f electron of trivalent Ce at the Fermi level, which can make an insulator a metal. A partly filled 4f shell has several states in r²SCAN, and a calculation can end in one that is up to 0.1 eV per atom above the lowest.", "r²SCAN can give a metal moments that are too large, or that the real one lacks, and can choose the wrong order."], "caution": "The crystal's structure or ground state is in some doubt; see the notes after the results.", "values": {"filled_shells": {"Ce 5d": {"electrons_per_atom": 2.9, "centre_eV": -2.71, "lower_mark_eV": -5.5, "upper_mark_eV": -0.5}, "Ce 4f": {"electrons_per_atom": 1.1, "centre_eV": -0.87, "lower_mark_eV": -2.8, "upper_mark_eV": -0.1}, "Ni 3d": {"electrons_per_atom": 8.9, "centre_eV": -2.03, "lower_mark_eV": -3.3, "upper_mark_eV": -0.9}, "Zn 3d": {"electrons_per_atom": 9.9, "centre_eV": -7.54, "lower_mark_eV": -8.1, "upper_mark_eV": -7.1}}, "states_at_the_fermi_level_per_eV_per_atom": 1.07, "mean_states_per_eV_per_atom_in_ranges_from_the_fermi_level": {"−1.5 to 0 eV": 1.37, "−0.3 to 0 eV": 0.81, "0 to 0.3 eV": 1.44, "0 to 1.5 eV": 2.32}, "shares_at_the_fermi_level_percent": {"Ce 4f": 50, "Ni 3d": 24, "Ce 5d": 14, "the rest": 11}, "states_at_the_fermi_level_per_eV_per_atom_of_its_element": {"Ce 5d": 0.69, "Ce 4f": 2.39, "Ni 3d": 0.46, "Zn 3d": 0.018}}, "structure": {"cell": {"a": 5.01, "c": 36.908}, "sites": [["Ce", "6c", 0, 0, 0.3548], ["Ce", "6c", 0, 0, 0.4432], ["Ni", "6c", 0, 0, 0.1106], ["Ni", "6c", 0, 0, 0.2231], ["Ni", "18h", 0.1658, 0.8342, 0.723], ["Zn", "3a", 0, 0, 0], ["Zn", "9d", 0.5, 0, 0.5]], "relaxed_in": "r²SCAN", "starting_structure": "a measured one from the Crystallography Open Database"}, "ground_state": {"method": "r²SCAN", "program": "our DFT code", "energy_above_hull_meV_per_atom": 42, "magnetic_order": "ferromagnetic", "kind_of_order_is_decided_in_this_method": false}, "notes_on_the_results": {"notes": ["Within 1.5 eV of the Fermi level the density of states, per eV and atom and averaged over about 0.1 eV, is highest (3.45) at +0.60 eV. It stays above half of that from +0.23 to +1.38 eV. Within 1.5 eV of the Fermi level it is lowest (0.66) at −0.35 eV.", "The remaining notes are on the crystal's structure and ground state.", "The magnetic order is undecided, since the lowest states are too close to rank with confidence."]}, "run_times": {"this_property": ["Our DFT code, r²SCAN single point with density of states (36 atoms, 196 k-points, 1,568-point k-mesh for the density of states, spin-polarised): 60 min on 16 vCPUs (AMD EPYC)."]}}